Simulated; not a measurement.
{"formula": "Cu2HfBr6", "space_group": "R-3", "property": "spin–orbit splittings at the band edges", "method": {"name": "r²SCAN with spin–orbit coupling", "program": "dft", "known_error": "In our tests on 11 semiconductors with no atom heavier than tellurium, r²SCAN's split-off energies were typically 5% under the measured ones (in Carrier and Wei, arXiv:cond-mat/0403409), while its gaps are usually too narrow, and its spin splittings have had only one test against measurement (Sakano et al., arXiv:1205.3005)."}, "notes": ["The bands, and so the gap, were made self-consistent with spin–orbit coupling, with no atom moved.", "The crystal has an inversion, which with time reversal keeps every level twofold, so no band's spins are split.", "Coordinates of k are in the reciprocal axes of the conventional cell.", "The remaining notes are on the crystal's structure and ground state.", "r²SCAN binds monovalent Cu in halides too weakly against divalent Cu and the metal, by 0.3 to 0.5 eV for each Cu atom in our tests against measurement. So it makes the real CuCl, CuBr and CuI unstable, and halides with less Cu too stable.", "r²SCAN+rVV10 puts Cu's and Ag's filled d levels too high, so such a compound's gap is typically 1 to 2 eV too narrow, and can close."], "caution": "The crystal's structure or ground state is in some doubt; see the notes after the results.", "structure": {"cell": {"a": 6.673, "c": 18.418}, "sites": [["Cu", "6c", 0, 0, 0.4238], ["Hf", "3a", 0, 0, 0], ["Br", "18f", 0.0166, 0.3273, 0.9174]], "relaxed_in": "r²SCAN+rVV10", "starting_structure": "a calculated one, made by putting other elements into a structure from the Materials Project or the Crystallography Open Database and relaxing it with the learned potential PET-OMat"}, "values": {"r²SCAN_gap_without_the_coupling_eV": 1.76, "r²SCAN_gap_with_the_coupling_eV": 1.73, "valence_top_at": "near k = (0, 0, 1.25)", "conduction_bottom_at": "zone-boundary point k = (0, 0.5, 1)", "valence_spin_splitting_meV": 0, "valence_spin_splitting_coefficient_α_eV_Å": 0, "conduction_spin_splitting_meV": 0, "conduction_spin_splitting_coefficient_α_eV_Å": 0}, "ground_state": {"method": "r²SCAN+rVV10", "program": "dft", "energy_above_hull_meV_per_atom": 33, "magnetic_order": "none"}, "notes_on_the_results": {"notes": ["Without the coupling, neither edge is a threefold level that lies clear of the other bands, so no split-off energy is given.", "The remaining notes are on the crystal's structure and ground state.", "The crystal's relaxation moved far from the starting structure.", "The crystal's strongest bonds, judged by their lengths, formed layers before its relaxation, and now form a three-dimensional network."]}, "run_times": {"this_property": ["r²SCAN single point, 2 runs (9 atoms): 12 s (50 k-points) and 24 s (196 k-points) on 4 vCPUs (Intel Xeon).", "r²SCAN single point with band energies, 3 runs (9 atoms, 50 k-points): from 11 s (bands at 15 k-points) to 29 s (bands at 41 k-points) on 4 vCPUs (Intel Xeon), summing to 54 s.", "r²SCAN+SOC single point with band energies (9 atoms, 50 k-points, with a search for the band edges over many further k-points): 8 s on 16 vCPUs (AMD EPYC).", "Together these used 8.1 vCPU-minutes."]}}